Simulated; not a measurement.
{"property": "capture of carriers at a defect's level", "host": "β-Ga₂O₃", "formula": "Ga2O3", "space_group": "C2/m", "defect": "N on a site of O next to a vacancy of Ga", "symbol": "N_O–v_Ga", "level": "(+3/+2)", "lies_on": "site 1 of Ga's 2 kinds (4 O at a mean 1.84 Å in the crystal) and site 1 of O's 3 kinds (3 Ga at a mean 1.91 Å in the crystal)", "method": "Every value is calculated by DFT, and not measured, in our plane-wave PAW DFT code. Each is under its method's name: the screened hybrid HSE06; DD-r²SCAN, which is r²SCAN with a share of 1/ε∞ = 0.265 of unscreened exact exchange; the middle-range hybrid HISS; or plain r²SCAN, whose gap is too narrow. The cell has 170 sites, on r²SCAN's lattice, with one mean-value k-point and smooth cutoffs centred on 510 eV (HSE06 and HISS) and 540 eV (DD-r²SCAN and r²SCAN). Each charge's start came from a search of many sites, shapes and spins in r²SCAN and HSE06, on an earlier build. HSE06 relaxed those starts. To find two states that a downhill path joins, one charge's structure is then given the other charge and relaxed. Each method relaxed both states at those spins, and followed each along the line through the minima, with closed shells kept unpolarised. Lower electronic states were searched for at both minima's structures, and not at the other points. The points take a looser SCF tolerance than the default, which moved a test's energy by under 0.2 meV. Where the carrier leaves its orbital on the defect, the difference of the two curves is extended as a straight line. Levels have Kumagai and Oba's correction (Phys. Rev. B 89, 195205), and count from that method's own band edges. The ions beyond the cell are added, as a second vibration that a point charge displaces, to the relaxation energies, Huang–Rhys factors, light, barriers and cross-sections. Cross-sections follow Alkauskas, Yan and Van de Walle (Phys. Rev. B 90, 075202), on each method's anharmonic curves. All take HSE06's electron–phonon coupling with the bands within 26 meV of the edge, uncorrected for the cell's charge, and a point charge's Sommerfeld factor at HSE06's harmonic mean mass. That analysis is by our own code. There is no spin–orbit coupling, dispersion term, vibrational entropy or narrowing of the gap by vibrations.", "lab_check": {"result": "This kind missed most of the marks that were set before it was compared with measurements. Only its levels passed. The figures are HSE06's, mostly for Si, Ge and GaN, and no gate oxide or silicon nitride was checked.", "levels": "Passed in HSE06 and DD-r²SCAN, and missed in the other two. 55 of 57 were found, and missed by 0.13 eV on average (10% of the gap), and by up to 0.67. DD-r²SCAN's missed by 0.13, HISS's by 0.18 and r²SCAN's by 0.28. Differences within a host missed by 0.14 eV, which is 90% of their mean size, though those over 0.2 eV had the right sign in 93% of pairs. The only three in oxides (Ga₂O₃ and ZnO) were all about 0.4 eV too shallow (34 to 71% of their depth). HSE06's gaps of GaN and AlN are 8% too narrow, and the other hybrids' 5 to 16% too wide. Oxides' gaps may be further off.", "relaxation_energies": "Missed. 20 were too large by 0.17 eV on average (53% of the measured mean), as an offset and not a factor, and the other hybrids' were larger still. In GaN about 0.07 eV of that comes from how the measured ones are defined. Changes within a host were good to 28%, and those over 0.1 eV had the right sign in 96% of pairs. Ten phonon energies were 37% too low, largely as they leave out the ions beyond the cell.", "light": "Missed. All 16 energies were too low, by 0.45 eV on average (17%; DD-r²SCAN's missed by 12% and HISS's by 11%) and by up to 1.3 in ZnO, though changes over 0.2 eV within a host all had the right sign. Ten widths in GaN were within 11% on average, but their order was unreliable.", "cross_sections": "Missed badly. 30 of 44 got a value. The 16 that release under three times their relaxation energy were off by a median factor of 10, and by up to 10⁵. The other 14 were off by a median factor of about 6,000, and by up to 10¹⁰ or more, nearly all too low, as were all 7 at attractive centres.", "barriers": "Missed. The cross-sections' own had a value for only 11, which missed by 0.02 eV on average, or as much as their size. Of the 16 classical barriers on the curves, 8 were under 0.1 eV, and the rest were 0.12 to 2.3 eV. So a high barrier or a small cross-section here doesn't show that the real capture is slow."}, "known_error": "A random sample, of 69 levels of 25 defects, was repeated in HSE06 in a cell about twice as large, at one k-point. In gaps over 2 eV the levels moved by 0.3% of the gap on average, the relaxation energies by 1.5% of their mean and the barriers by 5% of theirs. In narrower gaps those were 1.3%, 7% and 27%, the last mostly in a few cases. Cross-sections typically moved under twofold, but at worst by over 10⁵ (in Ge). By the later, fuller set of those repeats, about one in nine distances between the minima, and one in seven Huang–Rhys factors, moved by 10% or more. Searching 26 crossings in all coordinates changed their barriers by about 20% of their mean, and lowered 5 by over 0.1 eV. In a small cell, VASP's HSE06 repeated 172 sums of the two relaxation energies to 0.3% of their mean in the wider gaps, and to 0.5% in the narrower. In one more it ended in another electronic state, and was 55% higher. A barrier that rests on an extended curve is rough. Searching 61 defects again, with three times the random moves, found a lower state at 7 of their 183 stable charges (4%).", "definitions": "Q is the mass-weighted distance along the straight line from the higher charge's minimum (x = 0) to the lower's (x = 1). A charge's relaxation energy is its energy at the other's structure above its own minimum. Its phonon energy is from the cell's curvature along Q about that minimum, and its Huang–Rhys factor counts the phonons in its relaxation. A barrier on the curves is the least classical energy at which the two states meet, with the carrier at its band's edge. Tunnelling or a crossing off the line can make a real activation energy far lower, and a repulsive centre's field adds to it. Marcus's is (released − λ)²/4λ, for the mean relaxation energy λ, where the two are within twofold. A capture is inverted if it releases more than the final charge's relaxation energy. Light's energies are vertical ones, between the level and that band's edge. They're given where they lie in the gap and both charges keep the carrier on the defect, and don't show that it glows. A width is at half height, for a Gaussian. It takes one vibration along the line for all those in the cell, and so is narrower than they would give wherever soft and stiff ones both take part. A cross-section is for direct capture by many phonons alone, into one final structure, and is the coefficient over √(3kT/m), with the density-of-states mass. It leaves out capture through excited or hydrogen-like states, other vibrations, Auger capture and light, so a real one can be far larger. The carrier is taken to be in its band, though many oxides trap holes by themselves. A host's atom between the sites, with an empty site beside it, has sometimes just swung aside by about 1 Å, with its bonds whole. A small v is a vacancy.", "notes_with_values_in_HSE06_unless_they_name_another_method": ["In this host HSE06 traps a hole with no defect, about 0.24 eV from its band's edge. So a defect binds one only by as much as its level is deeper than that.", "Some of these results are doubtful; see the notes after them."], "band_gap_eV": {"HSE06": 4.21, "DD-r²SCAN": 5.54, "HISS": 5.39, "r²SCAN": 3.02}, "level_above_valence_band_eV": {"HSE06": 1.83, "DD-r²SCAN": 2.58, "HISS": 2.57, "r²SCAN": 0.43}, "distance_between_the_minima_u½Å": {"HSE06": 2.73, "DD-r²SCAN": 2.76, "HISS": 2.77, "r²SCAN": 3.95}, "longest_move_of_an_atom_Å": {"HSE06": 0.19, "DD-r²SCAN": 0.19, "HISS": 0.18, "r²SCAN": 0.5}, "part_of_each_relaxation_energy_from_ions_beyond_the_cell_eV": 0.3, "states": [{"charge": 3, "net_spin_μB": 1, "structure_in_HSE06": "One N lies 0.33 Å from a 4-fold site of Ga, with 3 O at 1.32 Å. A 3-fold site of O is empty, 2.11 Å from the N. Of the host's other atoms, these have drawn apart: Ga–O from 1.94 to 2.54 Å and Ga–O from 1.94 to 2.56 Å.", "relaxation_is_a_rough_one_from_an_extended_curve_in": "r²SCAN", "relaxation_energy_eV": {"HSE06": 1.87, "DD-r²SCAN": 1.98, "HISS": 2.03, "r²SCAN": 1.85}, "phonon_energy_meV": {"HSE06": 41, "DD-r²SCAN": 41, "HISS": 40, "r²SCAN": 81}, "Huang_Rhys_factor": {"HSE06": 42.0, "DD-r²SCAN": 45.0, "HISS": 47.0, "r²SCAN": 23.0}}, {"charge": 2, "net_spin_μB": 0, "structure_in_HSE06": "One N lies on a 4-fold site of Ga, with 3 O at 1.41 to 1.47 Å. A 3-fold site of O is empty, 1.92 Å from the N.", "relaxation_energy_eV": {"HSE06": 1.98, "DD-r²SCAN": 2.14, "HISS": 2.18, "r²SCAN": 2.2}, "phonon_energy_meV": {"HSE06": 48, "DD-r²SCAN": 48, "HISS": 49, "r²SCAN": 43}, "Huang_Rhys_factor": {"HSE06": 39.0, "DD-r²SCAN": 42.0, "HISS": 42.0, "r²SCAN": 48.0}}], "electron_capture": {"reaction": "N_O–v_Ga(+3) + e⁻ → N_O–v_Ga(+2)", "centre": "attractive", "energy_released_eV": {"HSE06": 2.38, "DD-r²SCAN": 2.96, "HISS": 2.82, "r²SCAN": 2.59}, "barrier_rests_on_an_extended_curve_in": "r²SCAN", "barrier_on_the_curves_eV": {"HSE06": 0.03, "HISS": 0.06, "r²SCAN": 0.07}, "Marcus's_barrier_eV": {"HSE06": 0.03, "DD-r²SCAN": 0.1, "HISS": 0.06, "r²SCAN": 0.04}, "emitted_light_eV": {"HSE06": 0.4, "DD-r²SCAN": 0.81, "HISS": 0.64, "r²SCAN": 0.39}, "absorbed_light_that_frees_the_carrier_eV": {"DD-r²SCAN": 4.94, "HISS": 4.85}, "doubts_on_the_cross_section": "A value over 1.6e-13 cm² passes what s-wave scattering allows at 300 K, so it only shows that the capture is very fast.", "direct_multiphonon_cross_section_at_300_K_cm²": {"HSE06": 8.6e-13, "DD-r²SCAN": 1.2e-13, "HISS": 4e-13}, "its_range_among_the_hybrids_in_decades": 0.9, "in_HSE06": {"coupling_eV_per_u½Å": 0.098, "coupling_taken_at": "N_O–v_Ga(+2)", "Sommerfeld_factor_at_300_K": 23.0, "coefficient_at_300_K_cm³_per_s": 1.9e-05, "cross_section_cm²": {"150 K": 1.5e-12, "450 K": 6.3e-13}, "its_activation_energy_near_300_K_eV": -0.02}}, "hole_capture": {"reaction": "N_O–v_Ga(+2) + h⁺ → N_O–v_Ga(+3)", "centre": "repulsive", "energy_released_eV": {"HSE06": 1.83, "DD-r²SCAN": 2.58, "HISS": 2.57, "r²SCAN": 0.43}, "barrier_rests_on_an_extended_curve_in": "r²SCAN", "barrier_on_the_curves_eV": {"HSE06": 0.0, "DD-r²SCAN": 0.06, "HISS": 0.05}, "Marcus's_barrier_eV": {"HSE06": 0.0, "DD-r²SCAN": 0.03, "HISS": 0.03, "r²SCAN": 0.32}, "emitted_light_eV": {"DD-r²SCAN": 0.6, "HISS": 0.54}, "absorbed_light_that_frees_the_carrier_eV": {"HSE06": 3.81, "DD-r²SCAN": 4.73, "HISS": 4.76, "r²SCAN": 2.63}, "doubts_on_the_cross_section": "The coupling along the line is very weak, as it is where symmetry forbids it, so other vibrations, or a band just past the edge, may carry the capture. A point charge overstates the repulsion of so heavy or weakly screened a carrier.", "direct_multiphonon_cross_section_at_300_K_cm²": {"HSE06": "under 1e-24", "DD-r²SCAN": "under 1e-24", "HISS": "under 1e-24"}, "in_HSE06": {"coupling_eV_per_u½Å": 0.0034, "coupling_taken_at": "N_O–v_Ga(+3)", "Sommerfeld_factor_at_300_K": 2.8e-09}}, "agreement_between_methods": {"the_level_lies": {"in the gap's lower half": "HSE06, DD-r²SCAN, HISS and r²SCAN"}, "the_lower_barrier_on_the_curves_is": {"neither, within 0.05 eV or both too high": "HSE06, DD-r²SCAN and HISS", "the electron's": "r²SCAN"}, "the_electron's_capture_is": {"inverted": "HSE06, DD-r²SCAN, HISS and r²SCAN"}, "the_hole's_capture_is": {"not inverted": "HSE06 and r²SCAN", "inverted": "DD-r²SCAN and HISS"}, "range_of_λ_among_the_hybrids_as_percent_of_its_mean": 9}, "atoms_in_HSE06": {"orbital_that_takes_the_carrier": "By Löwdin's projections at x = 0.5 and one k-point, which can make like atoms differ, it has 41% on N1 (mostly p), 15% on O2 (mostly p), 15% on O3 (mostly p) and 13% on O1 (mostly p), and 2% on the half of the atoms that is furthest from the defect.", "bonds_and_near_distances_that_change_most_Å_from_+3_to_+2": ["Ga6–O2 2.559 → 2.348", "Ga5–O3 2.540 → 2.343", "O1–N1 1.317 → 1.465", "Ga3–O1 2.310 → 2.175", "Ga4–O1 2.297 → 2.202", "O2–N1 1.320 → 1.413"], "columns": "atom | place at x = 0, in Å from the defect's middle | move to x = 1, in Å | moments at x = 0 and 1, in μB | Bader charges likewise", "nearest_atoms": ["N1 | -0.18 0.00 -1.04 | 0.03 0.00 0.18 | 0.44 0.00 | 0.74 0.47", "O1 | 0.79 0.00 -1.93 | 0.03 0.00 -0.02 | 0.15 0.00 | -0.76 -0.90", "O2 | -0.89 1.10 -0.89 | -0.09 0.03 -0.14 | 0.16 0.00 | -0.74 -0.86", "O3 | -0.90 -1.10 -0.92 | -0.09 -0.02 -0.13 | 0.16 0.00 | -0.74 -0.86", "Ga1 | -0.25 -1.67 2.44 | 0.01 0.00 -0.01 | 0.00 0.00 | 2.02 2.02", "Ga2 | -0.24 1.69 2.45 | 0.01 -0.01 -0.02 | 0.00 0.00 | 2.02 2.02", "Ga3 | 3.02 0.00 -1.32 | -0.12 0.00 0.00 | 0.01 0.00 | 2.05 2.05", "Ga4 | 1.20 -1.59 -3.53 | -0.03 0.04 0.06 | 0.01 0.00 | 2.05 2.05", "Ga5 | -3.36 -1.47 -1.40 | 0.09 0.01 0.00 | 0.01 0.00 | 2.03 2.04", "Ga6 | -3.37 1.49 -1.39 | 0.09 -0.02 -0.01 | 0.01 0.00 | 2.03 2.04"]}, "curves_in_HSE06": {"columns": "x | Q in u½Å | the cell's energy in eV above its own minimum, of N_O–v_Ga(+3) | of N_O–v_Ga(+2). Brackets mark a point that the curve leaves out, as one charge's electrons are changing their state there or before it, and a dash one that wasn't obtained.", "points": ["-1.68 | -4.58 | 2.708 | –", "-1.13 | -3.07 | 1.333 | (3.998)", "-0.67 | -1.83 | 0.552 | (3.232)", "-0.30 | -0.82 | 0.124 | 2.445", "0.00 | 0.00 | 0.000 | 1.678", "0.25 | 0.68 | 0.096 | 1.026", "0.50 | 1.36 | 0.394 | 0.481", "0.75 | 2.04 | 0.892 | 0.124", "1.00 | 2.73 | 1.568 | 0.000", "1.27 | 3.45 | (2.403) | 0.145", "1.54 | 4.21 | (3.024) | 0.596", "1.84 | 5.01 | – | 1.387", "2.16 | 5.89 | – | 2.578"]}, "host_crystal": {"primitive_cell_Å": ["0.0000 3.0398 0.0000", "-1.3888 0.0000 5.6410", "6.1283 -1.5199 0.0022"], "supercell_matrix": [[-2, -2, -1], [-4, 1, 0], [1, -1, -2]], "nearest_image_Å": 12.6, "means_over_directions_in_r²SCAN": {"optical_permittivity": 3.78, "static_permittivity": 11.0, "mean_longitudinal_optical_phonon_meV": 80}, "masses_of_one_band_and_valley_in_HSE06": {"electron": {"density_of_states": 0.27, "harmonic_mean": 0.27}, "hole": {"density_of_states": 3.7, "harmonic_mean": 3.6}}}, "notes_on_the_results": {"notes_with_values_in_HSE06_unless_they_name_another_method": ["This N_O–v_Ga(+2) lies 0.17 eV above the lowest that was found at that charge, which lies on site 1 of Ga's 2 kinds (4 O at a mean 1.84 Å in the crystal) and site 3 of O's 3 kinds (3 Ga at a mean 1.87 Å in the crystal). The level between the two charges' lowest states, which needs a change of site, is at 1.66 eV from the valence band's edge.", "The search for starts, in HSE06 or r²SCAN, met a state well under its own lowest N_O–v_Ga(+2), at this charge or another, in which the host had rearranged further or another defect had formed. That state wasn't taken as a start.", "In N_O–v_Ga(+2) an atom has taken another's site.", "In r²SCAN an atom ended over 0.25 Å from its start, so the values are for another structure than HSE06's."]}, "run_times": ["HSE06 relaxation and search for lower electronic states in our DFT code, 4 runs (169 atoms): 23 to 46 s each on one H100.", "HSE06 in our DFT code: both charges' relaxations, the points of both curves, and the searches for lower electronic states (169 atoms): 192 s on one H100.", "HSE06 relaxation of the perfect supercell, and band edges in the primitive cell, in our DFT code (170 atoms): 19 s on one H200.", "HSE06 electron–phonon couplings with the band edges in our DFT code (169 atoms): 159 s on one H100.", "DD-r²SCAN in our DFT code: both charges' relaxations, the points of both curves, and the searches for lower electronic states (169 atoms): 247 s on one H100.", "DD-r²SCAN relaxation of the perfect supercell, and band edges in the primitive cell, in our DFT code (170 atoms): 17 s on one H200.", "HISS in our DFT code: both charges' relaxations, the points of both curves, and the searches for lower electronic states (169 atoms): 385 s on one H100.", "HISS relaxation of the perfect supercell, and band edges in the primitive cell, in our DFT code (170 atoms): 51 s on one H200.", "r²SCAN in our DFT code: both charges' relaxations, the points of both curves, and the searches for lower electronic states (169 atoms): 1,030 s on 32 vCPUs (AMD EPYC 9755).", "r²SCAN relaxation of the perfect supercell, and band edges in the primitive cell, in our DFT code (170 atoms): 20 s on 32 vCPUs (AMD EPYC)."]}